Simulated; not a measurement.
{"formula": "RuAsP", "space_group": "Pmn2_1", "property": "second-order optical susceptibility", "method": {"name": "r²SCAN perturbation theory to third order, for the electrons at low frequency with the ions held", "program": "The DFT code, with our own scripts for the figures over directions", "known_error": "In our tests on CdTe, ZnGeP₂, GaAs and ZnO, whose gaps in r²SCAN are under 1.5 eV, the largest entries were 1.2, 1.2, 1.35 and 3.2 times those measured with infrared light (ZnO's by Zu et al., arXiv:2304.14532), and a smaller entry was far rougher."}, "notes": ["The response has local fields but no excitons, and keeps r²SCAN's own gap, which is about 0.7 eV on its k-mesh, though a mesh can miss the band edges.", "d is half of χ⁽²⁾, in Voigt's notation with x, y and z along a, b and c. Symmetry, and Kleinman's at low frequency, gives the entries that aren't listed, and all change sign in the inverted crystal.", "A powder's d is Kurtz and Perry's root mean square over orientations, which ignores phase matching. The largest d is a size, without its sign."], "structure": {"cell": {"a": 2.947, "b": 5.284, "c": 6.049}, "sites": [["Ru", "2a", 0, 0.2332, 0], ["As", "2a", 0, 0.4119, 0.3769], ["P", "2a", 0, 0.0772, 0.6367]], "relaxed_in": "r²SCAN", "starting_structure": "a calculated one from the Open Quantum Materials Database"}, "values": {"powder_d_pm_per_V": 45.8, "largest_d_with_pump_and_harmonic_polarised_alike_pm_per_V": 68.9, "light_polarised_for_that_d": "at θ = 37° from z and φ = 0° from x", "d_pm_per_V": {"d33": 62.1, "d31": 43.0, "d32": 15.0}, "refractive_indices_for_light_polarised": {"along a": 4.02, "along b": 4.374, "along c": 4.562}, "miller_ratio_pm_per_V": 0.008}, "ground_state": {"method": "r²SCAN", "program": "dft", "energy_above_hull_meV_per_atom": 6, "magnetic_order": "none"}, "notes_on_the_results": {"notes": ["Miller's ratio is the powder's d over the cube of the mean linear susceptibility. The run bounds its own numerical error at 0.19 pm/V in an entry of d.", "The remaining notes are on the crystal's structure and ground state.", "At its size, the gap in r²SCAN is typically 20 to 40% too narrow, by our tests, and can be under half the real one."]}, "run_times": {"this_property": ["r²SCAN DFPT Raman tensors and χ⁽²⁾ with their ground state (6 atoms, 160 k-points, 840-point k-mesh for the density and further k-points of its own for the field's response): 3.5 min on 16 vCPUs (AMD EPYC)."]}}